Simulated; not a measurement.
{"formula": "Ba2NiSb2", "space_group": "Ibam", "property": "Bader charges", "method": {"name": "r²SCAN+rVV10, with Bader's analysis of the density", "program": "our DFT code", "known_error": "In our tests on over 100 crystals, our DFT code's and VASP's mean charges of an element differed by 0.01 e in the median, and by about 0.3 e at most, in perchlorates, where our DFT code's match a calculation with all the electrons."}, "notes": ["A Bader charge is not an oxidation state: in a salt it's usually smaller, and in an alloy it also counts how the atoms share the space.", "Our own script averages the atoms' charges, and gives any maximum of the density on a bond between two like atoms of a non-metal or metalloid to those atoms.", "Electrons between the atoms, as in an electride, count as an atom's unless the density has a maximum there.", "The values leave out spin–orbit coupling."], "caution": "The crystal's structure or ground state is in some doubt; see the notes after the results.", "structure": {"cell": {"a": 7.113, "b": 14.068, "c": 6.698}, "sites": [["Ba", "8j", 0.1921, 0.3606, 0], ["Ni", "4a", 0, 0, 0.25], ["Sb", "8j", 0.1851, 0.1014, 0]], "relaxed_in": "r²SCAN+rVV10", "starting_structure": "a calculated one from the Open Quantum Materials Database"}, "values": {"mean_charges_e": {"Ba": 1.24, "Ni": -0.23, "Sb": -1.12}, "mean_basin_volumes_Å3": {"Ba": 31.0, "Ni": 15.9, "Sb": 44.8}}, "ground_state": {"method": "r²SCAN+rVV10", "program": "our DFT code", "energy_above_hull_meV_per_atom": 121, "magnetic_order": "antiferromagnetic", "kind_of_order_is_decided_in_this_method": false}, "notes_on_the_results": {"notes": ["The remaining notes are on the crystal's structure and ground state.", "The magnetic order is undecided, since the lowest states are too close to rank with confidence. DFT often gives a metal weak moments that the real one lacks, so this one's may not be real."]}, "run_times": {"this_property": ["Our DFT code, r²SCAN+rVV10 single point with Bader charges (20 atoms, 128 k-points, spin-polarised): 5.1 min on 16 vCPUs (Intel Xeon)."]}}